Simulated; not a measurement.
{"layers_of": "Cl", "formula": "Cl", "series": "Only the coverage changes.", "face": "NiSi₂(111)", "about": "Part of a network of reactions for the thermal atomic layer deposition of NiSi2 on itself. The slab was cut from the crystal at rev-vdW-DF2's lattice (a = 5.437 Å), and is 10.9 Å thick, with its lowest 50% of atoms held and Si outermost. In rev-vdW-DF2 it had the lowest surface energy of 18 endings of 9 low-index faces that aren't polar, each in its smallest cell, at chemical potentials midway between those of the film's equilibria with its two neighbouring solids. In rev-vdW-DF2's tests of this slab with Cl, CO and an adatom, a finer k-mesh than the energies' moved an energy of adsorption by up to 0.02 eV (2.5%), a wider cell (where the site was the same) by 0.009 eV (1.1%), and more held layers by 0.01 eV (1.2%), where the percentages are of those energies' mean size.", "method": "Plane-wave PAW DFT in our DFT code. rev-vdW-DF2 made the structures and vibrations, from starts that learned potentials proposed, and r²SCAN+rVV10, optB88-vdW and RPBE are single points on those structures. optB88-vdW is close kin to rev-vdW-DF2, so their agreement shows little. RPBE has no dispersion, so it binds large fragments too weakly, to the slab and to each other. A star marks what is adsorbed. Energies are electronic, with no zero-point energy unless they say so. PET-MAD ran with D3 dispersion. The slab is Ni36Si72, with its lowest 54 atoms held, in a cell of 1.15 nm² by 27.5 Å, with a dipole correction. Its k-mesh is 2×2 shifted for structures and 3×3 shifted for energies, which are extrapolated from a Gaussian smearing of 0.2 eV. Each energy had a search for lower electronic states. rev-vdW-DF2's also tested for a magnet, and the other methods have spin only where it found one. Each layer is the lowest that was found with every copy whole and touching the slab, and with no atom of the slab over about 1.8 Å from its site. It has to repeat with the cell, so an order that doesn't fit is missed. Copies may not come within bonding distance, of about 1.25 single bonds, except by metal, Si or B atoms, or as bare P. Nothing here tests a layer against breaking up, or against a compound of the film.", "known_errors": ["Against 9 binding energies of H, O and small molecules on Ru, Rh and Ir, derived from measurements, the mean absolute error was 0.33 eV (29% of the mean size) in rev-vdW-DF2, 0.49 (43%) in r²SCAN+rVV10, 0.33 (29%) in optB88-vdW and 0.29 (25%) in RPBE. In rev-vdW-DF2, all of them were too strong. RPBE's error is mostly that of NH₃ and two alkanes, which it binds too weakly or not at all. In rev-vdW-DF2, 7 differences between them of over 0.2 eV (0.61 on average) were 25% off, and 100% had the right sign. So rev-vdW-DF2 missed our pass mark (0.2 eV and 25%, with differences under 50% off and 85% right in sign). Trends between faces are barely tested. No measured case had a halogen, a precursor or a large ligand, or was on Mo or a compound.", "Against the 7 densest layers seen in vacuum on Ru and Rh, the mean absolute error was 0.10 of a layer (17% of the mean size) in rev-vdW-DF2, 0.14 (23%) in r²SCAN+rVV10, 0.10 (17%) in optB88-vdW and 0.08 (14%) in RPBE. Ours end where one more molecule binds by under 30 kT, partly at assumed temperatures, and Cl's and Br's were 56% and 31% too dense in rev-vdW-DF2, though slow sticking may limit the measured ones. Against 2 measured falls of binding with coverage on Ru, the mean absolute error was 0.18 eV (41% of the mean size) in rev-vdW-DF2, 0.15 (34%) in r²SCAN+rVV10, 0.18 (40%) in optB88-vdW and 0.07 (16%) in RPBE. So rev-vdW-DF2 met our pass mark (20% in the layers, and 0.2 eV and 50% in the falls). No measured case was of a large ligand, or on Mo or a compound.", "For 42 random fragments and faces, a search twice as long from another seed differed by 0.010 eV a copy on average over 216 counts (4% of their mean change with coverage), and 0.24 at worst, where no atom of the slab had moved by over 0.8 Å. Where one had, it was 0.037 eV a copy on average over 69 counts (11% of their mean change with coverage), and 0.23 at worst.", "In 54 random cases with no spin in the narrower cells, VASP's r²SCAN+rVV10 gave the changes in a copy's mean energy with coverage within 0.011 eV of this program's on average (2.4% of their mean size), and 0.05 eV at worst."], "search": "At each count the learned potential PET-MAD began 64 to 80 relaxations, of ordered and random arrangements and of changes to the lowest. Another learned potential also ranked the lowest, with short anneals. DFT relaxed up to 4 of each count, and a lower one may exist.", "reaction": "½ Cl2(g) → Cl*", "how_to_read": "A further copy's energy is the mean for those added since the row before. Structures have z from the clean slab's highest atom. Only the last listed copy vibrates, with everything else still, and it needn't be a typical one.", "clean_face_in_rev-vdW-DF2": {"sides_Å": [[11.53, 0.0], [-5.77, 9.99]], "repeats_of_its_smallest_cell": 9, "work_function_eV": 4.74, "highest_atoms_Å": "Si 0.06 2.19 -1.44; Si -1.87 5.52 -1.44; Si -3.79 8.85 -1.44; Si 3.90 2.19 -1.44; Si 1.98 5.52 -1.44; Si 0.06 8.85 -1.44; Si 7.75 2.19 -1.44; Si 5.82 5.52 -1.44; Si 3.90 8.85 -1.44; Ni 1.98 1.08 -0.72; Ni 0.06 4.41 -0.73; Ni -1.87 7.74 -0.72; Ni 5.82 1.08 -0.72; Ni 3.90 4.41 -0.72; Ni 1.98 7.74 -0.72; Ni 9.67 1.08 -0.72; Ni 7.75 4.41 -0.72; Ni 5.82 7.74 -0.72; Si 5.82 9.96 0.00; Si 9.67 3.30 0.00; Si 7.75 6.63 0.00; Si -1.87 9.96 0.00; Si 1.98 3.30 0.00; Si 0.06 6.63 0.00; Si 1.98 9.96 0.00; Si 5.82 3.30 0.00; Si 3.90 6.63 0.00"}, "layers": [{"copies": 1, "per_nm²": 0.9, "each_further_copy_eV": {"rev-vdW-DF2": -2.16, "r²SCAN+rVV10": -2.37, "optB88-vdW": -2.2, "RPBE": -1.92, "range": "0.45 eV, 21% of their mean size (0.21 eV without RPBE)", "signs": "agree"}, "in_rev-vdW-DF2": {"copies_by_their_bonds": {"Cl to 1 Si": 1}, "bonds_to_the_slab_Å": {"Cl–Si": "2.10"}, "mean_bader_charge_e": -0.72, "work_function_eV": 4.95, "largest_move_of_a_slab_atom_Å": 0.04, "the_last_copy's_wavenumbers_cm-1": "69 70 313", "structure_Å": "Cl 7.73 6.64 2.14"}}, {"copies": 4, "per_nm²": 3.5, "each_further_copy_eV": {"rev-vdW-DF2": -2.08, "r²SCAN+rVV10": -2.27, "optB88-vdW": -2.14, "RPBE": -1.83, "range": "0.44 eV, 21% of their mean size (0.19 eV without RPBE)", "signs": "agree"}, "mean_of_all_copies_eV": {"rev-vdW-DF2": -2.1, "r²SCAN+rVV10": -2.3, "optB88-vdW": -2.16, "RPBE": -1.86}, "in_rev-vdW-DF2": {"copies_by_their_bonds": {"Cl to 1 Si": 4}, "bonds_to_the_slab_Å": {"Cl–Si": "2.08 to 2.09"}, "to_the_nearest_other_copy_Å": "3.87 to 3.88", "mean_bader_charge_e": -0.71, "work_function_eV": 5.5, "largest_move_of_a_slab_atom_Å": 0.09, "the_last_copy's_wavenumbers_cm-1": "78 78 325", "structure_Å": "Cl -3.78 6.67 2.18; Cl 7.70 -0.04 2.18; Cl 2.01 3.27 2.18; Cl -1.87 3.30 2.17"}}, {"copies": 6, "per_nm²": 5.2, "each_further_copy_eV": {"rev-vdW-DF2": -1.94, "r²SCAN+rVV10": -2.12, "optB88-vdW": -2.0, "RPBE": -1.58, "range": "0.54 eV, 28% of their mean size (0.18 eV without RPBE)", "signs": "agree"}, "mean_of_all_copies_eV": {"rev-vdW-DF2": -2.05, "r²SCAN+rVV10": -2.24, "optB88-vdW": -2.1, "RPBE": -1.76}, "in_rev-vdW-DF2": {"copies_by_their_bonds": {"Cl to 1 Si": 6}, "bonds_to_the_slab_Å": {"Cl–Si": "2.08"}, "to_the_nearest_other_copy_Å": "3.82 to 3.83", "mean_bader_charge_e": -0.7, "work_function_eV": 5.64, "largest_move_of_a_slab_atom_Å": 0.1, "the_last_copy's_wavenumbers_cm-1": "77 85 327", "structure_Å": "Cl 3.90 -0.02 2.18; Cl 5.81 3.30 2.17; Cl 0.07 6.62 2.18; Cl 7.73 6.62 2.18; Cl 3.90 6.62 2.16; Cl 1.99 3.30 2.16"}}, {"copies": 9, "per_nm²": 7.8, "each_further_copy_eV": {"rev-vdW-DF2": -1.93, "r²SCAN+rVV10": -2.14, "optB88-vdW": -1.99, "RPBE": -1.55, "range": "0.59 eV, 31% of their mean size (0.21 eV without RPBE)", "signs": "agree"}, "mean_of_all_copies_eV": {"rev-vdW-DF2": -2.01, "r²SCAN+rVV10": -2.2, "optB88-vdW": -2.06, "RPBE": -1.69}, "in_rev-vdW-DF2": {"copies_by_their_bonds": {"Cl to 1 Si": 9}, "bonds_to_the_slab_Å": {"Cl–Si": "2.07"}, "to_the_nearest_other_copy_Å": "3.84", "mean_bader_charge_e": -0.69, "work_function_eV": 5.79, "largest_move_of_a_slab_atom_Å": 0.09, "the_last_copy's_wavenumbers_cm-1": "85 85 333", "structure_Å": "Cl 7.74 -0.03 2.16; Cl 1.97 3.30 2.16; Cl 0.05 6.63 2.16; Cl 5.82 3.30 2.16; Cl 0.05 -0.03 2.16; Cl -3.79 6.63 2.16; Cl 3.90 6.63 2.16; Cl -1.87 3.30 2.16; Cl 3.90 -0.03 2.16"}}, {"copies": 10, "per_nm²": 8.7, "mean_of_all_copies_eV": {"rev-vdW-DF2": -1.87, "r²SCAN+rVV10": -2.06, "optB88-vdW": -1.93, "RPBE": -1.51}, "in_rev-vdW-DF2": {"copies_by_their_bonds": {"Cl to 1 Si": 9, "Cl to 1 Ni and 1 Si": 1}, "bonds_to_the_slab_Å": {"Cl–Ni": "2.28", "Cl–Si": "2.07 to 2.15"}, "to_the_nearest_other_copy_Å": "3.00 to 3.80", "mean_bader_charge_e": -0.68, "work_function_eV": 5.73, "largest_move_of_a_slab_atom_Å": 1.0, "the_last_copy_is_bonded": "Cl to 1 Si", "the_last_copy's_wavenumbers_cm-1": "83 152 329", "structure_Å": "Cl 4.06 6.44 2.12; Cl 5.77 9.91 2.18; Cl -1.84 9.91 2.18; Cl 5.50 3.51 2.15; Cl -1.56 3.51 2.14; Cl 1.97 8.62 1.38; Cl 1.97 3.30 2.10; Cl 7.74 1.34 2.68; Cl -3.80 6.66 2.15; Cl -0.12 6.44 2.11"}}, {"copies": 11, "per_nm²": 9.5, "mean_of_all_copies_eV": {"rev-vdW-DF2": -1.78, "r²SCAN+rVV10": -1.96, "optB88-vdW": -1.84, "RPBE": -1.38}, "in_rev-vdW-DF2": {"copies_by_their_bonds": {"Cl to 1 Si": 9, "Cl to 1 Ni and 1 Si": 2}, "bonds_to_the_slab_Å": {"Cl–Ni": "2.28", "Cl–Si": "2.06 to 2.17"}, "to_the_nearest_other_copy_Å": "2.99 to 3.64", "mean_bader_charge_e": -0.68, "work_function_eV": 5.68, "largest_move_of_a_slab_atom_Å": 1.02, "the_last_copy_is_bonded": "Cl to 1 Ni and 1 Si", "the_last_copy's_wavenumbers_cm-1": "126 248 297", "structure_Å": "Cl 4.66 2.67 2.73; Cl 1.89 4.69 2.66; Cl 5.57 9.73 2.07; Cl -1.47 3.23 2.16; Cl -0.28 6.86 2.09; Cl 1.82 1.95 1.35; Cl 7.72 0.05 2.19; Cl -1.93 9.62 2.10; Cl -3.76 6.88 2.04; Cl 4.26 6.75 2.15; Cl 7.05 3.88 1.39"}}, {"copies": 13, "per_nm²": 11.3, "mean_of_all_copies_eV": {"rev-vdW-DF2": -1.64, "r²SCAN+rVV10": -1.8, "optB88-vdW": -1.69, "RPBE": -1.18}, "in_rev-vdW-DF2": {"copies_by_their_bonds": {"Cl to 1 Si": 9, "Cl to 1 Ni and 1 Si": 4}, "bonds_to_the_slab_Å": {"Cl–Ni": "2.26 to 2.30", "Cl–Si": "2.05 to 2.18"}, "to_the_nearest_other_copy_Å": "2.95 to 3.14", "mean_bader_charge_e": -0.67, "work_function_eV": 5.58, "largest_move_of_a_slab_atom_Å": 1.05, "the_last_copy_is_bonded": "Cl to 1 Ni and 1 Si", "the_last_copy's_wavenumbers_cm-1": "146 245 293", "structure_Å": "Cl 4.64 2.62 2.73; Cl 1.92 4.73 2.70; Cl 5.75 9.41 2.14; Cl -1.56 4.50 2.76; Cl -0.11 7.19 2.02; Cl 1.71 1.98 1.36; Cl 7.32 0.21 2.13; Cl 9.86 1.91 1.35; Cl -2.02 9.69 2.05; Cl -3.50 6.92 2.06; Cl 5.08 5.99 2.71; Cl 2.89 7.52 1.31; Cl 7.07 3.81 1.41"}}, {"copies": 14, "per_nm²": 12.2, "mean_of_all_copies_eV": {"rev-vdW-DF2": -1.48, "r²SCAN+rVV10": -1.61, "optB88-vdW": -1.52, "RPBE": -0.99}, "in_rev-vdW-DF2": {"copies_by_their_bonds": {"Cl to 1 Si": 9, "Cl to 1 Ni and 1 Si": 5}, "bonds_to_the_slab_Å": {"Cl–Ni": "2.24 to 2.28", "Cl–Si": "2.05 to 2.18"}, "to_the_nearest_other_copy_Å": "2.88 to 3.09", "mean_bader_charge_e": -0.66, "work_function_eV": 5.5, "largest_move_of_a_slab_atom_Å": 1.12, "the_last_copy_is_bonded": "Cl to 1 Si", "the_last_copy's_wavenumbers_cm-1": "159 175 293", "structure_Å": "Cl 4.66 9.11 2.71; Cl 1.13 0.71 1.40; Cl 6.32 2.80 2.07; Cl 0.98 4.13 1.39; Cl 7.46 5.41 1.23; Cl 2.63 7.01 1.29; Cl 3.23 2.89 2.78; Cl -3.71 7.92 2.77; Cl 4.93 5.82 2.80; Cl 4.27 0.08 2.06; Cl -0.30 7.07 2.13; Cl 9.65 1.86 1.40; Cl 1.62 9.81 2.04; Cl -1.78 4.40 2.76"}}, {"copies": 15, "per_nm²": 13.0, "mean_of_all_copies_eV": {"rev-vdW-DF2": -1.31, "r²SCAN+rVV10": -1.43, "optB88-vdW": -1.36, "RPBE": -0.81}, "in_rev-vdW-DF2": {"copies_by_their_bonds": {"Cl to 1 Si": 9, "Cl to 1 Ni and 1 Si": 6}, "bonds_to_the_slab_Å": {"Cl–Ni": "2.23 to 2.26", "Cl–Si": "2.09 to 2.17"}, "to_the_nearest_other_copy_Å": "2.90 to 2.98", "mean_bader_charge_e": -0.66, "work_function_eV": 5.49, "largest_move_of_a_slab_atom_Å": 1.25, "the_last_copy_is_bonded": "Cl to 1 Ni and 1 Si", "the_last_copy's_wavenumbers_cm-1": "201 268 324", "structure_Å": "Cl -0.77 2.67 2.83; Cl 1.95 4.60 2.84; Cl 7.16 6.45 2.09; Cl 0.85 9.41 2.72; Cl 6.84 2.62 2.72; Cl 1.68 2.16 1.18; Cl -5.27 9.57 2.09; Cl 4.66 4.15 1.43; Cl 4.00 7.23 2.09; Cl 3.95 1.22 2.73; Cl 9.03 0.54 1.42; Cl -1.07 5.99 2.83; Cl -2.05 8.56 1.43; Cl 8.78 4.12 1.18; Cl 1.18 6.98 1.18"}}], "denser_layers": "With 16 copies PET-MAD's relaxations left no such layer: one of the slab's atoms left its site (26 starts); a copy rose out of contact with the slab (6 starts). DFT didn't try that count. So the last row is where the search ended, and a real layer may saturate before or after it.", "whether_the_methods_agree_on_further_copies": {"margin_eV": 0.05, "on_each_member's_sign": {"agree": 4, "disagree": 0}, "on_each_pair's_order": {"agree": 5, "disagree": 0, "too_close_to_tell": 1}}, "doubts": ["Some of these results are doubtful; see the notes after them."], "notes_on_the_results": {"doubts": ["With 10, 11, 13, 14, 15 in the cell, atoms of the slab move by up to 1.2 Å, which the listed structures don't show. So those energies include a lifting of atoms or a rebuilding of the face, which wasn't searched for itself. They can lie several eV a cell above the lowest, so no further copy's energy is listed between such a row and the next."]}, "run_times": ["a search for a fragment's layers with the learned potential PET-MAD (126 atoms): 3,204 s on 16 vCPUs (AMD EPYC).", "anneals by molecular dynamics, and relaxations with a learned potential, and not DFT, 9 runs (109 to 123 atoms): 28 to 96 s each on one shared H100.", "relaxations with a learned potential, and not DFT, 9 runs (109 to 123 atoms): 1 s each on one shared H100.", "rev-vdW-DF2 relaxation of a slab in our DFT code, 25 runs (108 to 123 atoms): 33 to 132 s each on 16 vCPUs (AMD EPYC).", "rev-vdW-DF2 single point on a slab in our DFT code, with a search for lower electronic states, 11 runs (108 to 123 atoms): 26 to 585 s each on 16 vCPUs (AMD EPYC).", "r²SCAN+rVV10 single point on a slab in our DFT code, with a search for lower electronic states, 10 runs (108 to 123 atoms): 128 to 304 s each on 16 vCPUs (AMD EPYC).", "optB88-vdW single point on a slab in our DFT code, with a search for lower electronic states, 10 runs (108 to 123 atoms): 47 to 264 s each on 16 vCPUs (AMD EPYC, Intel Xeon).", "RPBE single point on a slab in our DFT code, with a search for lower electronic states, 10 runs (108 to 123 atoms): 41 to 75 s each on 16 vCPUs (AMD EPYC).", "rev-vdW-DF2 force constants of an adsorbate by finite differences in our DFT code, 9 runs (109 to 123 atoms): 153 to 214 s each on 16 vCPUs (AMD EPYC)."]}